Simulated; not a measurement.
{"formula": "InGaAs2", "space_group": "R3m", "property": "refractive index and optical absorption", "method": {"name": "r²SCAN+rVV10 by independent particles, moved to HSE06's gap, without excitons, local fields, phonons or spin–orbit coupling", "program": "dft", "known_error": "In our tests on 54 crystals with direct gaps over 1.2 eV, it missed the refractive index measured below the gap by 3% on average, while Abbe numbers were about a quarter too high, and absorption near the edge was often only half the measured."}, "caution": "Some of these results are doubtful; see the notes after them.", "structure": {"cell": {"a": 4.147, "c": 20.384}, "sites": [["In", "3a", 0, 0, 0], ["Ga", "3a", 0, 0, 0.4995], ["As", "3a", 0, 0, 0.1291], ["As", "3a", 0, 0, 0.619]], "relaxed_in": "r²SCAN+rVV10", "starting_structure": "a calculated one from the Alexandria database"}, "values": {"refractive_index_at_long_wavelengths": 3.46, "electronic_permittivity": 12.0, "refractive_index_at_589_nm": 3.94, "refractive_index_at_589_nm_by_polarisation": {"across c": 3.96, "along c": 3.91}, "birefringence_at_long_wavelengths": 0.061, "birefringence_at_589_nm": 0.056, "abbe_number": null, "onset_of_direct_absorption_at_1_per_μm_eV": 0.57, "onset_above_band_gap_eV": 0.07, "onset_of_direct_absorption_at_10_per_μm_eV": 2.22, "direct_absorption_at_589_nm_per_μm": 7.9, "efficiency_of_an_ideal_solar_cell_0.5_μm_thick_by_direct_absorption_percent": 13.6}, "ground_state": {"method": "r²SCAN+rVV10", "program": "dft", "energy_above_hull_meV_per_atom": 34, "magnetic_order": "none"}, "notes_on_the_results": {"notes": ["Every transition is moved up by 0.34 eV, which makes the least direct gap 0.50 eV, as in HSE06. That is also its band gap.", "The transition across r²SCAN+rVV10's least direct gap, at Γ, is allowed: its Kane energy 2|p|²/m is 6.30 eV, as a mean over polarisations (9.4 across c and 0.00 along c). That is summed over the 2 transitions within about 0.03 eV of the lowest.", "Some polarisation reaches 1 per μm at 0.53 eV, and at 0.78 eV all of them do, a spread of 0.25 eV. By axis, it is first reached at 0.53 eV across c and 0.78 eV along c.", "Up to 7 eV, the mean ε₂, smoothed, has peaks of 12 at 2.7 eV, 23 at 4.7 eV and 10 at 6.2 eV.", "Light of 589 nm lies above the direct gap, so the index there is the real part of a complex one, which we haven't tested and which can change fast with the wavelength. The mean index rises by 0.4751 from 656 to 486 nm, for an Abbe number of 6.2, which doesn't count, since the crystal absorbs at or near those wavelengths.", "Sunlight (AM1.5G) offers 66.7 mA/cm² above the band gap of 0.50 eV, of which a film 500 nm thick on a mirror, with no reflection at its front, absorbs 61.4. With only the radiative loss of a perfect absorber with that gap, a film's efficiency would be 13.6%. That is as uncertain as the absorption near the edge.", "The shift exceeds the gap that it corrects, so the strength of the absorption near the edge is uncertain.", "Spin–orbit coupling, which is left out, narrows the least direct gap by 0.13 eV, and may move the onsets by as much.", "The onsets share the error of HSE06's gap. In our tests on 27 semiconductors to which it gave under 1 eV, HSE06 missed the measured gap by 0.2 eV on average.", "The remaining notes are on the crystal's structure and ground state.", "Another structure of this formula, one from Alexandria in space group I-42d, lies 25 meV per atom below the crystal.", "In r²SCAN+rVV10, a gap as narrow as this crystal's is often half the real one, or less."]}, "run_times": {"this_property": ["HSE06 single point with band energies, 2 runs (4 atoms, 196 k-points): 16 s (bands at 3 k-points) and 24 s (bands at 2 k-points) on 16 vCPUs (AMD EPYC).", "r²SCAN+rVV10 single point with independent-particle optics, 2 runs (4 atoms, 392 k-points): 18 s (1 k-point for the optics, 6 empty bands) and 1.9 min (20 empty bands) on 4 vCPUs (AMD EPYC).", "Together these used 19 vCPU-minutes."]}}